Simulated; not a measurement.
{"material": "HfO2 with Ta on 12.5% of the cation sites and compensating vacancies on 3.12% of the cation sites, stress-free", "wanted": "its permittivity, stiffness and piezoelectric constants", "series": ["Fluorite oxides with 4 Ta on cation sites and 1 cation vacancy, in a cell of 32 formula units, stress-free: the host changes", "HfO2 with 4 X on cation sites and 1 cation vacancy, in a cell of 32 formula units, stress-free: the element X changes"], "method": "Plane-wave PAW DFT in our DFT code, at 0 K, in a neutral periodic cell of 32 formula units, Hf27Ta4O64, with a smooth cutoff centred at 570 eV (510 in HSE06). Structures were searched with the learned potential PET-MAD, and relaxed on the forces of r²SCAN+rVV10. The cations are in one fixed quasi-random arrangement. Vacancies and guest anions are on the lowest sites that a search of each stress-free phase found. The search for the tetragonal phase leans against forms in which Hf and Zr lose their eighth bond, so such a form can lie lower. The cell's edges are relaxed and its angles held, but for the monoclinic one. Values in r²SCAN, PBEsol, LDA and HSE06 are each relaxed again in that functional, on its own lattice. Gaps are between the last filled and the first empty level on four k-points that include Γ, after a search for lower electronic states. Optical permittivities and Born charges are by perturbation theory, on k-points that our DFT code refines. The ions' harmonic response, the stiffness and the Berry phases are by finite differences on the k-point (¼, ¼, ¼), and in HSE06 on those four points.", "definitions": "Permittivities are relative and at fixed strain, stiffnesses are at fixed field, and piezoelectric constants are the proper ones. All are those of one domain, with no part from moving walls, hopping defects or a change of phase. Axes 1, 2 and 3 are x, y and z, which lie along or near each cell's a, b and c. In the polar phase a is the long axis, and c points along the polarisation as counted from the fluorite structure. The tetragonal phase has a cell like the fluorite's, and its fourfold axis is that of its largest shift, which is usually a. d33f is along c, with the plane across it clamped. A mean is a third of the trace. The effective polar frequency is that at which one vibration with all the Born charges' strength would give the ions' part of the permittivity. The shifts are means along axis 3, for a field or a strain along it, and linearity is tested only there. Coordinations are Hoppe's effective ones.", "known_errors": ["Mean errors of r²SCAN+rVV10 against measurements at room temperature, with marks that were set beforehand: monoclinic and polar fluorites' static permittivity, 17% on 4 values (mark 25%); bulk yttria-stabilised zirconia's static permittivity, 21% on 4 values (mark 20%) and 44% on 1 change with doping, which misses; doped tetragonal and cubic films' static permittivity, 41% on 6 values (mark 25%), which misses; yttria-stabilised zirconia's optical permittivity, 9% on 1 value (mark 10%).", "For HfO2 and its alloys alone, the sizes were off by these amounts: static permittivity −31 to +145% (8 values).", "For ZrO2 and its alloys alone, the sizes were off by these amounts: static permittivity −11 to +27% (6 values); optical permittivity +9% (1 value).", "Laboratories differ by up to about half on these permittivities. Stiffnesses, piezoelectric constants, strained films and uncompensated vacancies weren't checked against measurements.", "Against denser k-meshes, in one or two doped cells, the semilocal permittivities, stiffnesses and e33 moved by 0.2% at most, and the shears' e by under 2%, but the one k-point splits tetragonal HfO2's two equal principal values by up to 6%.", "In 16 polar cells VASP, along our DFT code's patterns of shifts, differed on average by 2.9% in the ions' part of ε33, 3.7% in e33 and 0.6% in C33.", "In 3 doped hafnias, the standard deviation between two or three quasi-random arrangements was 0 to 2% in the monoclinic phase's mean static permittivity, 1 to 5% in the polar one's, 18 to 39% in the tetragonal one's and 7 to 43% in e33.", "In 5 doped zirconias, the standard deviation between two or three quasi-random arrangements was 0 to 1% in the monoclinic phase's mean static permittivity, 1 to 10% in the polar one's, 2 to 7% in the tetragonal one's and 3 to 32% in e33."], "doubts": ["Some of these results are doubtful; see the notes after them."], "phases": {"polar orthorhombic (Pca2₁)": {"mean_static_permittivity": {"r²SCAN+rVV10": 22.9, "r²SCAN": 23.7, "PBEsol": 24.3, "LDA": 22.6, "HSE06": 22.9}, "static_permittivity_11_22_33": {"r²SCAN+rVV10": [20.0, 25.0, 23.5], "r²SCAN": [20.6, 26.4, 24.1], "PBEsol": [21.3, 27.0, 24.5], "LDA": [20.1, 25.2, 22.6], "HSE06": [19.7, 25.5, 23.6]}, "mean_optical_permittivity": {"r²SCAN+rVV10": 4.84, "r²SCAN": 4.81, "PBEsol": 5.26, "LDA": 5.29, "HSE06": 4.5}, "e33_C_per_m2": {"r²SCAN+rVV10": -1.58, "r²SCAN": -1.37, "PBEsol": -1.53, "LDA": -1.66, "HSE06": -1.41}, "e31_C_per_m2": {"r²SCAN+rVV10": -1.98, "r²SCAN": -2.33, "PBEsol": -1.93, "LDA": -1.49, "HSE06": -2.47}, "e32_C_per_m2": {"r²SCAN+rVV10": -1.87, "r²SCAN": -1.83, "PBEsol": -1.84, "LDA": -1.66, "HSE06": -1.82}, "e15_C_per_m2": {"r²SCAN+rVV10": -0.21, "r²SCAN": -0.29, "PBEsol": -0.19, "LDA": -0.11, "HSE06": -0.33}, "e24_C_per_m2": {"r²SCAN+rVV10": 0.48, "r²SCAN": 0.46, "PBEsol": 0.52, "LDA": 0.57, "HSE06": 0.35}, "d33_pm_per_V": {"r²SCAN+rVV10": -2.4, "r²SCAN": -1.5, "PBEsol": -2.4, "LDA": -3.1, "HSE06": -1.5}, "d31_pm_per_V": {"r²SCAN+rVV10": -3.5, "r²SCAN": -5.4, "PBEsol": -3.5, "LDA": -1.7, "HSE06": -6.1}, "d32_pm_per_V": {"r²SCAN+rVV10": -3.0, "r²SCAN": -2.6, "PBEsol": -3.2, "LDA": -2.7, "HSE06": -2.3}, "d15_pm_per_V": {"r²SCAN+rVV10": -2.2, "r²SCAN": -3.4, "PBEsol": -2.2, "LDA": -1.2, "HSE06": -3.9}, "d24_pm_per_V": {"r²SCAN+rVV10": 5.3, "r²SCAN": 5.2, "PBEsol": 6.1, "LDA": 6.4, "HSE06": 3.8}, "d33f_pm_per_V": {"r²SCAN+rVV10": -4.28, "r²SCAN": -3.64, "PBEsol": -4.41, "LDA": -4.62, "HSE06": -3.69}, "C11_C22_C33_GPa": {"r²SCAN+rVV10": [381, 382, 376], "r²SCAN": [349, 382, 381], "PBEsol": [364, 363, 358], "LDA": [407, 382, 368], "HSE06": [336, 388, 386]}, "C23_C13_C12_GPa": {"r²SCAN+rVV10": [120, 107, 140], "r²SCAN": [121, 97, 127], "PBEsol": [115, 106, 136], "LDA": [124, 124, 159], "HSE06": [120, 91, 121]}, "C44_C55_C66_GPa": {"r²SCAN+rVV10": [90, 94, 134], "r²SCAN": [89, 87, 128], "PBEsol": [82, 88, 126], "LDA": [88, 98, 138], "HSE06": [91, 84, 127]}, "Hill_bulk_and_shear_moduli_GPa": {"r²SCAN+rVV10": [208, 113], "r²SCAN": [200, 110], "PBEsol": [199, 106], "LDA": [218, 113], "HSE06": [196, 110]}, "gap_eV": {"r²SCAN+rVV10": 4.02, "r²SCAN": 4.05, "PBEsol": 3.54, "LDA": 3.51, "HSE06": 5.24}, "lattice_constants_A": {"r²SCAN+rVV10": [5.216, 4.993, 5.034], "r²SCAN": [5.233, 5.007, 5.05], "PBEsol": [5.213, 4.994, 5.033], "LDA": [5.167, 4.952, 4.987], "HSE06": [5.232, 5.011, 5.052]}, "what_explains_them_in_r²SCAN+rVV10": {"volume_per_cation_site_A3": 32.77, "density_g_per_cm3": 10.399, "by_element": {"Ta": {"coordination": 6.4, "bond_A": 2.035, "bader_charge_e": 3.04, "mean_born_charge_e": 6.34, "shift_against_O_pm_per_MV_per_cm": 0.78, "shift_against_O_pm_per_percent_of_strain": -1.07}, "Hf": {"coordination": 6.7, "bond_A": 2.127, "bader_charge_e": 2.73, "mean_born_charge_e": 5.23, "shift_against_O_pm_per_MV_per_cm": 0.75, "shift_against_O_pm_per_percent_of_strain": -1.13}, "O": {"coordination": 3.3, "bond_A": 2.112, "bader_charge_e": -1.34, "mean_born_charge_e": -2.6}}, "largest_shear_stress_that_the_held_shape_leaves_GPa": 0.2, "anions'_mean_polar_shift_A": 0.292, "vacancies'_and_guest_anions'_sites": [{"what": "cation vacancy", "bonded_sites": ["O", "O", "O", "O", "O", "O", "O"], "nearest_dopant_A": 3.4}], "effective_polar_frequency_per_cm": 302, "ions'_part_of_the_permittivity_33": {"linear": 18.8, "between fields of ±1 MV/cm": 18.8}, "with_the_ions_clamped": {"e33_C_per_m2": 0.61, "C33_GPa": 453}, "ions'_part_of_e33_C_per_m2": {"linear": -2.18, "between strains of ±0.5%": -2.19}}}, "tetragonal (P4₂/nmc)": {"mean_static_permittivity": {"r²SCAN+rVV10": 39.4, "r²SCAN": 50.3, "PBEsol": 40.6, "LDA": 34.7, "HSE06": 41.1}, "static_permittivity's_principal_values": {"r²SCAN+rVV10": [21.6, 40.0, 56.5], "r²SCAN": [21.7, 41.9, 87.4], "PBEsol": [23.5, 40.9, 57.4], "LDA": [22.1, 37.3, 44.8], "HSE06": [21.4, 38.6, 63.4]}, "mean_optical_permittivity": {"r²SCAN+rVV10": 4.82, "r²SCAN": 4.78, "PBEsol": 5.24, "LDA": 5.27, "HSE06": 4.48}, "Hill_bulk_and_shear_moduli_GPa": {"r²SCAN+rVV10": [193, 73]}, "gap_eV": {"r²SCAN+rVV10": 4.19, "r²SCAN": 4.2, "PBEsol": 3.71, "LDA": 3.68, "HSE06": 5.37}, "lattice_constants_A": {"r²SCAN+rVV10": [5.187, 5.036, 5.051], "r²SCAN": [5.214, 5.048, 5.065], "PBEsol": [5.18, 5.037, 5.051], "LDA": [5.119, 4.997, 5.009], "HSE06": [5.207, 5.048, 5.066]}, "share_of_Hf_and_Zr_with_eight_bonds_of_those_that_vacancies_allow": {"r²SCAN+rVV10": 0.48, "r²SCAN": 0.41, "PBEsol": 0.41, "LDA": 0.52, "HSE06": 0.44}, "what_explains_them_in_r²SCAN+rVV10": {"volume_per_cation_site_A3": 32.98, "density_g_per_cm3": 10.332, "by_element": {"Ta": {"coordination": 5.9, "bond_A": 2.002, "bader_charge_e": 3.04, "mean_born_charge_e": 6.29, "shift_against_O_pm_per_MV_per_cm": 2.48}, "Hf": {"coordination": 6.6, "bond_A": 2.128, "bader_charge_e": 2.74, "mean_born_charge_e": 5.26, "shift_against_O_pm_per_MV_per_cm": 2.84}, "O": {"coordination": 3.2, "bond_A": 2.11, "bader_charge_e": -1.34, "mean_born_charge_e": -2.61}}, "largest_shear_stress_that_the_held_shape_leaves_GPa": 0.7, "anions'_mean_tetragonal_shift_along_a_b_c_A": [0.3, 0.01, 0.01], "vacancies'_and_guest_anions'_sites": [{"what": "cation vacancy", "bonded_sites": ["O", "O", "O", "O", "O", "O", "O", "O"], "nearest_dopant_A": 3.6}], "effective_polar_frequency_per_cm": 217, "ions'_part_of_the_permittivity_33": {"linear": 51.3, "between fields of ±1 MV/cm": 66.5}}}, "monoclinic (P2₁/c)": {"mean_static_permittivity": {"r²SCAN+rVV10": 18.0, "r²SCAN": 18.5, "PBEsol": 19.0, "LDA": 18.1, "HSE06": 17.9}, "static_permittivity's_principal_values": {"r²SCAN+rVV10": [14.8, 19.0, 20.3], "r²SCAN": [15.3, 19.4, 20.9], "PBEsol": [15.6, 19.9, 21.4], "LDA": [14.8, 19.0, 20.4], "HSE06": [15.0, 18.6, 20.2]}, "mean_optical_permittivity": {"r²SCAN+rVV10": 4.66, "r²SCAN": 4.63, "PBEsol": 5.04, "LDA": 5.08, "HSE06": 4.33}, "Hill_bulk_and_shear_moduli_GPa": {"r²SCAN+rVV10": [181, 99]}, "gap_eV": {"r²SCAN+rVV10": 4.07, "r²SCAN": 4.08, "PBEsol": 3.54, "LDA": 3.51, "HSE06": 5.24}, "lattice_constants_A": {"r²SCAN+rVV10": [5.238, 5.073, 5.172], "r²SCAN": [5.274, 5.098, 5.17], "PBEsol": [5.251, 5.082, 5.165], "LDA": [5.197, 5.035, 5.128], "HSE06": [5.283, 5.112, 5.162]}, "what_explains_them_in_r²SCAN+rVV10": {"angles_deg": [90.0, 90.0, 99.3], "volume_per_cation_site_A3": 33.9, "density_g_per_cm3": 10.052, "by_element": {"Ta": {"coordination": 5.9, "bond_A": 2.011, "bader_charge_e": 3.01, "mean_born_charge_e": 6.01, "shift_against_O_pm_per_MV_per_cm": 0.59}, "Hf": {"coordination": 6.7, "bond_A": 2.122, "bader_charge_e": 2.72, "mean_born_charge_e": 5.18, "shift_against_O_pm_per_MV_per_cm": 0.51}, "O": {"coordination": 3.3, "bond_A": 2.108, "bader_charge_e": -1.34, "mean_born_charge_e": -2.56}}, "largest_shear_stress_that_the_held_shape_leaves_GPa": 0.2, "vacancies'_and_guest_anions'_sites": [{"what": "cation vacancy", "bonded_sites": ["O", "O", "O", "O", "O", "O", "O"], "nearest_dopant_A": 3.3}], "effective_polar_frequency_per_cm": 343, "ions'_part_of_the_permittivity_33": {"linear": 14.5, "between fields of ±1 MV/cm": 14.5}}}}, "changes": {"from": "HfO2, stress-free", "the polar phase's mean static permittivity": {"r²SCAN+rVV10": 2.0, "r²SCAN": 2.1, "PBEsol": 2.0, "LDA": 1.5, "HSE06": 2.1, "methods_agree_on_the_sign": "yes"}, "the polar phase's e33, in C/m²": {"r²SCAN+rVV10": -0.18, "r²SCAN": -0.1, "PBEsol": -0.19, "LDA": -0.19, "HSE06": -0.11, "methods_agree_on_the_sign": "yes"}, "the polar phase's d33 with its plane clamped, in pm/V": {"r²SCAN+rVV10": -0.86, "r²SCAN": -0.54, "PBEsol": -0.99, "LDA": -0.98, "HSE06": -0.58, "methods_agree_on_the_sign": "yes"}, "the tetragonal phase's mean static permittivity": {"r²SCAN+rVV10": -40.2, "r²SCAN": -71.8, "PBEsol": -44.8, "LDA": -21.5, "HSE06": -40.2, "methods_agree_on_the_sign": "yes"}, "the monoclinic phase's mean static permittivity": {"r²SCAN+rVV10": 0.7, "r²SCAN": 0.9, "PBEsol": 0.8, "LDA": 0.6, "HSE06": 0.9, "methods_agree_on_the_sign": "yes"}}, "r²SCAN+rVV10_structure_of_the_polar_phase": {"cell_A": [[10.431, 0.0, 0.0], [0.0, 9.986, 0.0], [0.0, 0.0, 10.067]], "fractional_positions": {"Ta": "0.9735 0.9975 0.0019; 0.7675 0.4845 0.7605; 0.4825 0.4905 0.5002; 0.5232 0.2560 0.2419", "Hf": "0.9841 0.9920 0.4974; 0.0163 0.7622 0.7507; 0.0156 0.7564 0.2503; 0.9816 0.4873 0.0008; 0.9803 0.4925 0.5027; 0.0142 0.2616 0.7543; 0.0132 0.2627 0.2514; 0.7659 0.9935 0.7455; 0.7671 0.9963 0.2447; 0.7352 0.7587 0.9981; 0.7360 0.7564 0.4955; 0.7659 0.4848 0.2437; 0.7305 0.2577 0.5073; 0.4854 0.9915 0.0007; 0.4835 0.9926 0.4982; 0.5156 0.7597 0.7504; 0.5179 0.7578 0.2480; 0.4885 0.4874 0.0015; 0.5246 0.2607 0.7534; 0.2667 0.9926 0.7522; 0.2639 0.9926 0.2474; 0.2324 0.7589 0.0015; 0.2338 0.7602 0.4990; 0.2674 0.4919 0.7522; 0.2659 0.4893 0.2498; 0.2362 0.2572 0.9985; 0.2319 0.2583 0.5001", "O": "0.8700 0.8572 0.8762; 0.8840 0.8544 0.6229; 0.8653 0.8562 0.3716; 0.8863 0.8506 0.1215; 0.9272 0.5932 0.8174; 0.8126 0.5888 0.5786; 0.9308 0.5925 0.3275; 0.8147 0.5906 0.0689; 0.8717 0.3641 0.8697; 0.8767 0.3567 0.6294; 0.8635 0.3531 0.3802; 0.8942 0.3674 0.1346; 0.9388 0.0851 0.8217; 0.8146 0.0837 0.5582; 0.9349 0.0888 0.3145; 0.8233 0.0769 0.0647; 0.6192 0.8970 0.8717; 0.6324 0.8913 0.6204; 0.6152 0.8972 0.3711; 0.6346 0.8936 0.1230; 0.6880 0.6581 0.8117; 0.5603 0.6546 0.5606; 0.6843 0.6594 0.3160; 0.5643 0.6655 0.0618; 0.6205 0.4108 0.8667; 0.6327 0.4073 0.6244; 0.6094 0.3922 0.3826; 0.6142 0.4077 0.1403; 0.6905 0.1686 0.7747; 0.5574 0.1677 0.5586; 0.6818 0.1667 0.3170; 0.5570 0.1559 0.0871; 0.3682 0.8543 0.8750; 0.3831 0.8533 0.6244; 0.3669 0.8591 0.3737; 0.3816 0.8546 0.1255; 0.4325 0.5921 0.8160; 0.3180 0.5851 0.5627; 0.4367 0.5878 0.3275; 0.3193 0.5875 0.0715; 0.3703 0.3557 0.8770; 0.3892 0.3612 0.6234; 0.3690 0.3572 0.3772; 0.3817 0.3456 0.1290; 0.4372 0.0913 0.8212; 0.3139 0.0891 0.5691; 0.4319 0.0991 0.3163; 0.3113 0.0838 0.0637; 0.1163 0.8981 0.8778; 0.1336 0.8971 0.6255; 0.1173 0.8938 0.3743; 0.1267 0.8994 0.1235; 0.1831 0.6618 0.8190; 0.0677 0.6613 0.5692; 0.1866 0.6616 0.3170; 0.0681 0.6577 0.0710; 0.1202 0.3972 0.8764; 0.1324 0.3956 0.6269; 0.1155 0.3978 0.3761; 0.1375 0.3894 0.1251; 0.1859 0.1647 0.8142; 0.0612 0.1644 0.5672; 0.1840 0.1621 0.3189; 0.0638 0.1560 0.0623"}}, "notes_on_the_results": {"doubts": ["In every method the tetragonal cell has distorted with the cell's own period, and only 41 to 52% of the Hf and Zr that could have eight bonds keep them. That can halve its permittivity.", "The tetragonal phase's ions don't respond linearly to fields of ±1 MV/cm in r²SCAN+rVV10, so its linear values may hold only for much smaller ones."]}, "run_times": ["one phase's search with PET-MAD, and its r²SCAN+rVV10 relaxations in our DFT code, 6 runs (95 atoms): 651 to 2,498 s each on 8 vCPUs (AMD EPYC).", "r²SCAN+rVV10 relaxations and responses to fields and strains, for 3 phases, in our DFT code (95 atoms): 4,385 s on 16 vCPUs (AMD EPYC).", "the phases relaxed again in r²SCAN, in our DFT code, with steps from PET-MAD (95 atoms): 293 s on 8 vCPUs (AMD EPYC).", "r²SCAN relaxations and responses to fields and strains, for 3 phases, in our DFT code (95 atoms): 2,404 s on 16 vCPUs (AMD EPYC).", "the phases relaxed again in PBEsol, in our DFT code, with steps from PET-MAD (95 atoms): 205 s on 8 vCPUs (AMD EPYC).", "PBEsol relaxations and responses to fields and strains, for 3 phases, in our DFT code (95 atoms): 1,341 s on 16 vCPUs (AMD EPYC).", "the phases relaxed again in LDA, in our DFT code, with steps from PET-MAD (95 atoms): 233 s on 8 vCPUs (AMD EPYC).", "LDA relaxations and responses to fields and strains, for 3 phases, in our DFT code (95 atoms): 1,612 s on 16 vCPUs (AMD EPYC).", "HSE06 relaxations and responses to fields and strains, for 3 phases, in our DFT code (95 atoms): 563 s on one H200."]}